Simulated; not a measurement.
{"formula": "ZnInGaO4", "space_group": "R3m", "property": "point defect", "of": {"defect": "Pb on In's site"}, "method": {"name": "DD-RSH-CAM supercell at one k-point, with the atoms relaxed from where r²SCAN left them after a search in PBEsol, and corrected for its size, with r²SCAN's changes of energy in a larger supercell of 175 atoms", "program": "VASP 6.6.1, with our DFT code for the band gap and the permittivities, and pydefect 0.10.1 for the correction", "known_error": "This sort of defect wasn't checked systematically, but donors' levels deeper than 0.1 eV were 0.4 eV from measured ones on average, and anion vacancies' 0.2 eV; those tests had no larger supercell and no relaxation in the hybrid. This method failed a later check on impurities of many sorts, though it would have passed without the cases in Ge. It missed 6 of 24 measured levels, and we allowed at most a fifth. With each missed one put at a band edge, it was off by 19% of the gap on average, and a guess of mid-gap by 28%. That leaves out 82 more, which it hadn't settled or hadn't been run for. Of the 17 in hosts other than Ge it missed 3, and was off by 14%, against that guess's 25%."}, "notes": ["Charges from +1 to −1 were calculated, in a supercell of 63 atoms whose images lie 9.9 Å apart. There, at one mean-value k-point, away from Γ, VASP relaxed 13 defect structures with PBEsol, and then, with r²SCAN, the best at each charge that the defect held. A relaxation stops, often at its first step in the second functional, once it is predicted to gain under 4 meV more in the first or 8 meV in the second, and that gain is counted. One that runs out of steps may have up to 50 meV left. The size correction (after Kumagai and Oba) uses a static permittivity of 9.4 to 13.0 by axis.", "Spin–orbit coupling is left out, and could move a level in the 6p shell of Pb by half an eV or more, though hardly one in its 6s shell.", "Only the nearest neighbours are listed, so longer bonds may be left out.", "In our tests on nine oxides of Zn, Cd or main-group metals, DD-RSH-CAM's gap was always wider than the measured one, by 0.7 eV on average. So this gap may be too wide, and levels may lie nearer one edge or both than is given.", "The remaining notes are on the crystal's structure and ground state.", "The gap of an oxide of Zn, Cd, In or tetravalent Sn in r²SCAN is often half the real one."], "caution": "Some of these results are doubtful; see the notes after them.", "structure": {"cell": {"a": 3.311, "c": 25.764}, "sites": [["Zn", "3a", 0, 0, 0], ["In", "3a", 0, 0, 0.2157], ["Ga", "3a", 0, 0, 0.4316], ["O", "3a", 0, 0, 0.0977], ["O", "3a", 0, 0, 0.3553], ["O", "3a", 0, 0, 0.5074], ["O", "3a", 0, 0, 0.9235]], "relaxed_in": "r²SCAN", "starting_structure": "a calculated one from the Materials Project"}, "values": {"host_band_gap_eV": 4.47, "stable_charges": [1, -1], "transition_levels": [{"charges": "+1/-1", "above_valence_band_eV": 3.76, "below_conduction_band_eV": 0.71}]}, "ground_state": {"method": "r²SCAN", "program": "our DFT code", "energy_above_hull_meV_per_atom": 22, "magnetic_order": "none"}, "notes_on_the_results": {"notes": ["VASP then relaxed the perfect cell and four of the defect's structures in DD-RSH-CAM, on the same lattice. The perfect cell's atoms moved by up to 0.02 Å, which gained 0.05 eV, and the defect's structures were given the same moves beforehand. The valence-band top is the perfect cell's highest level, moved by r²SCAN's step from its k-point to the true top. The gap of 4.47 eV is DD-RSH-CAM's by our DFT code on r²SCAN's structure, plus the 0.05 eV by which relaxing widened it at the cell's k-point. DD-RSH-CAM's share of exact exchange falls from 100% at short range to 24% at long range, which is the inverse of the crystal's electronic permittivity, and is half way between at 0.3 Å.", "With r²SCAN, VASP also relaxed the states that are stable or nearly so in a larger supercell, of 175 atoms whose images lie 12.8 Å apart, and corrected them likewise. That changed their energies by 0.00 eV at +1, −0.02 eV at 0 and −0.11 eV at −1. DD-RSH-CAM wasn't run in that cell, and its energies at those charges are given the same changes.", "As the Fermi level rises through the gap, the defect's charge goes from +1 to −1. (+1/−1) lies 3.76 eV above the valence-band top and 0.71 eV below the conduction-band bottom. It takes more than one electron at once (negative U), and there the charge 0 lies 0.11 eV higher.", "Counting from the valence-band top, the study from r²SCAN's energies, in HSE06's gap of 3.0 eV, has (+1/0) at 2.26 eV; (0/−1) unsettled at 2.98 eV. That puts (+1/0) 0.75 eV below HSE06's conduction-band bottom. That study's energy at a charge of 0 isn't plain r²SCAN's, whose self-interaction tends to spread a carrier. The trapped electron's energy is taken from its orbital, as calculated in the same structure without that carrier. Not all of that study's levels are settled.", "At a charge of +1, it has 6 O at 2.16 Å, where In had 6 O at 2.18 Å. At a charge of −1, it has 6 O at 2.41 to 2.46 Å, where In had 6 O at 2.18 Å.", "The defect's own relaxation in DD-RSH-CAM gained 0.02 eV at +1, 0.01 eV at 0 and 0.03 eV at −1. With self-interaction taken out, the study in r²SCAN traps an electron 0.75 eV from the conduction-band bottom, at a charge of 0. Methods can differ by half an eV or more on such a carrier, even on one structure.", "The following capture's numbers are only for information, and aren't settled, since one of its two states isn't counted as stable. At a charge of −1 the defect can capture a hole from the valence-band top, which frees 3.66 eV. The atoms then move, by 2.4 amu^½ Å in mass-weighted distance, and give 0.98 eV to phonons, so the emission peaks at 2.67 eV. Of that relaxation, 0.31 eV is the correction for the cell's size, mostly for the ions' polarisation beyond it. The motion and its forces are only those within the cell. By the forces that set off that motion, the phonons' mean energy is 53 meV, and so the Huang–Rhys factor is 19. That makes the band 0.54 eV wide at half its height in the cold, and 0.61 eV at 300 K. The two states' parabolas cross 1.8 eV up, which is the classical barrier to capture without light. Any error in DD-RSH-CAM's gap passes into these energies. This capture is at the level (0/−1), 3.66 eV above the valence-band top and 0.81 eV below the conduction-band bottom. That isn't among the levels above, since the state at a charge of 0 misses being stable by 0.11 eV where it comes nearest. In that state, with one unpaired electron and 55% of the atoms' spin on one Pb and two O, it has 6 O at 2.29 Å, where In had 6 O at 2.18 Å.", "This defect has settled charges or levels only in DD-RSH-CAM, so no other functional confirms them.", "Across a series of dopants on In's site in this crystal, r²SCAN, HSE06 and DD-RSH-CAM only partly agree on the trend of the levels that all three give as values. Among 10 dopants, 23 pairs of those levels have the same charges and lie at least 5% of the gap apart in some functional, and all three put 18 of these pairs in the same order. That leaves out any level that one of them doesn't settle, on which they may agree less. On whether a dopant can turn positive, negative, both or neither anywhere in the gap, they agree for 10 of the 11 whose stable charges all three give."]}, "run_times": {"this_property": ["Our DFT code, r²SCAN DFPT permittivity and Born charges with their ground state (7 atoms, 256 k-points, further k-points of its own for the field's response): 12 s on 16 vCPUs (AMD EPYC).", "Our DFT code, RPA@r²SCAN dielectric matrix at one q-point with its ground state (7 atoms, 16 k-points, 732 empty bands, 150 eV screening cutoff): 9 s on 4 vCPUs (AMD EPYC).", "Our DFT code, DD-RSH-CAM single point (7 atoms, 121 k-points): 15 s on 16 vCPUs (AMD EPYC).", "Our DFT code, DD-RSH-CAM's screened stand-in single point with band energies (7 atoms, 121 k-points, bands at 3 k-points): 36 s on 16 vCPUs (AMD EPYC).", "Our DFT code, r²SCAN single point (7 atoms, 121 k-points): 4 s on 4 vCPUs (AMD EPYC).", "Our DFT code, HSE06 single point with band energies (7 atoms, 121 k-points, bands at 3 k-points): 31 s on 16 vCPUs (AMD EPYC).", "Our DFT code, r²SCAN single point with band energies (7 atoms, 432 k-points, bands at 4 k-points): 5 s on 4 vCPUs (AMD EPYC).", "Our DFT code, r²SCAN DFPT Γ-point phonons, permittivity and Born charges with their ground state (7 atoms, 256 k-points, further k-points of its own for the field's response): 15 s on 16 vCPUs (AMD EPYC).", "pydefect, finite-size charge corrections, 23 runs: 2 to 7 s each on 4 vCPUs (AMD EPYC), summing to 68 s.", "Its runs, timed or not, include those on the perfect crystal, and the semilocal search for the defect's structures."]}}